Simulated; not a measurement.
{"formula": "SnSe2", "space_group": "P-3m1", "property": "relaxed structure and ground state", "method": {"name": "LAK", "program": "VASP 6.6.1", "in_general": "The crystal is relaxed with density functional theory in VASP, a plane-wave PAW code, using LAK, a meta-GGA functional, with spin. DFT starts from a learned potential's guess (PET-MAD or PET-OMat) where that lies near the starting structure, and from the starting structure too where the guess goes far. A few collinear magnetic orders are tried wherever a moment survives, and the relaxation keeps the starting symmetry unless such an order lowers it. All this is at 0 K, for perfectly ordered crystals, without zero-point energy, spin–orbit coupling, a Hubbard U or long-range dispersion forces. VASP gives the energies, forces and stresses, and our own optimiser moves the atoms and the cell, with the stress corrected for the finite cutoff."}, "structure": {"cell": {"a": 3.898, "c": 6.533}, "sites": [["Sn", "1a", 0, 0, 0], ["Se", "2d", "1/3", "2/3", 0.2406]], "relaxed_in": "LAK", "starting_structure": "a measured one from the Crystallography Open Database", "before_relaxation": {"space_group": "P-3m1", "cell": {"a": 3.811, "c": 6.136}, "sites": [["Sn", "1a", 0, 0, 0], ["Se", "2d", "1/3", "2/3", 0.249]]}}, "values": {"volume_Å3_per_atom": 28.65, "density_g_per_cm3": 5.34, "formation_energy_eV_per_atom": -0.336, "band_gap_eV": 1.29, "least_direct_gap_eV": 1.66, "magnetic_order": "none"}, "measured": ["Measured at an unlisted temperature: a = 3.811 Å and c = 6.136 Å (Liu and Chang, Journal of Alloys and Compounds, 1992; COD 1548807). The relaxed volume is 11.4% larger. In the measured cell, the relaxed fractional coordinates put every atom within 0.06 Å of its measured place."], "notes_on_the_results": {"notes": ["Relaxed SnSe₂: space group P-3m1, 3 atoms in the primitive cell, 28.65 Å³ per atom, 5.34 g/cm³", "Neighbours: Sn has 6 Se at 2.74 Å [SnSe₆ octahedron]. Se has 3 Sn at 2.74 Å. The shortest Sn–Sn distance is 3.90 Å.", "The strongest bonds, judged by their lengths, form layers, and the shortest contact between those is Se–Se at 4.07 Å.", "Formation energy: −0.336 eV per atom, from grey Sn (space group Fd-3m) and trigonal Se (space group P3_121).", "Magnetism: no moments survive from a start with parallel spins.", "Band gap (LAK): 1.29 eV, indirect, from a point near k = (0.17, 0, 0.14) to a point near k = (0, 0.46, 0.34). The least direct gap is 1.66 eV, at a point near k = (0, 0.46, 0.28). Here k is in the reciprocal axes of the conventional cell."]}, "run_times": {"this_calculation": ["VASP, LAK single point (3 atoms, 75 k-points, spin-polarised, light settings): 56 s on 4 vCPUs (AMD EPYC).", "The learned potential PET-OMat, finite-difference Hessian to precondition DFT's relaxation, 2 runs (3 atoms): 6 to 10 s each on 4 vCPUs.", "VASP, LAK relaxation, 2 runs (3 atoms): 1.9 min (75 k-points, 5 steps) and 2.2 min (288 k-points, 3 steps) on 4 vCPUs.", "VASP, LAK single point with band energies (3 atoms, 144 k-points, bands at 172 k-points): 4.0 min on 4 vCPUs (Intel Xeon).", "Together these used 38 vCPU-minutes."]}}